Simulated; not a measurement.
{"property": "capture of carriers at a defect's level", "host": "β-Si₃N₄", "formula": "Si3N4", "space_group": "P6_3/m", "defect": "Zr on a site of Si", "symbol": "Zr_Si", "level": "(0/-1)", "series": ["Capture at the levels of Zr_Si in β-Si₃N₄", "Capture at the (0/-1) level of Zr_Si in β-Si₃N₄, alone and with a neighbouring defect", "Capture at the (0/-1) level of defects on a site of Si in β-Si₃N₄", "Capture at the (0/-1) level of Zr on a cation's site, in several hosts"], "method": "Every value is calculated by DFT, and not measured, in our plane-wave PAW DFT code. Each is under its method's name: the screened hybrid HSE06; DD-r²SCAN, which is r²SCAN with a share of 1/ε∞ = 0.248 of unscreened exact exchange; the middle-range hybrid HISS; or plain r²SCAN, whose gap is too narrow. The cell has 168 sites, on r²SCAN's lattice, with one mean-value k-point and smooth cutoffs centred on 480 eV (HSE06 and HISS) and 510 eV (DD-r²SCAN and r²SCAN). Each charge's start came from a search of many sites, shapes and spins in r²SCAN and HSE06, on an earlier build. HSE06 relaxed those starts. To find two states that a downhill path joins, one charge's structure is then given the other charge and relaxed. Each method relaxed both states at those spins, and followed each along the line through the minima, with closed shells kept unpolarised. Lower electronic states were searched for at both minima's structures, and not at the other points. The points take a looser SCF tolerance than the default, which moved a test's energy by under 0.2 meV. Where the carrier leaves its orbital on the defect, the difference of the two curves is extended as a straight line. Levels have Kumagai and Oba's correction (Phys. Rev. B 89, 195205), and count from that method's own band edges. The ions beyond the cell are added, as a second vibration that a point charge displaces, to the relaxation energies, Huang–Rhys factors, light, barriers and cross-sections. Cross-sections follow Alkauskas, Yan and Van de Walle (Phys. Rev. B 90, 075202), on each method's anharmonic curves. All take HSE06's electron–phonon coupling with the bands within 26 meV of the edge, uncorrected for the cell's charge, and a point charge's Sommerfeld factor at HSE06's harmonic mean mass. That analysis is by our own code. There is no spin–orbit coupling, dispersion term, vibrational entropy or narrowing of the gap by vibrations.", "lab_check": {"result": "This kind missed most of the marks that were set before it was compared with measurements. Only its levels passed. The figures are HSE06's, mostly for Si, Ge and GaN, and no gate oxide or silicon nitride was checked.", "levels": "Passed in HSE06 and DD-r²SCAN, and missed in the other two. 55 of 57 were found, and missed by 0.13 eV on average (10% of the gap), and by up to 0.67. DD-r²SCAN's missed by 0.13, HISS's by 0.18 and r²SCAN's by 0.28. Differences within a host missed by 0.14 eV, which is 90% of their mean size, though those over 0.2 eV had the right sign in 93% of pairs. The only three in oxides (Ga₂O₃ and ZnO) were all about 0.4 eV too shallow (34 to 71% of their depth). HSE06's gaps of GaN and AlN are 8% too narrow, and the other hybrids' 5 to 16% too wide. Oxides' gaps may be further off.", "relaxation_energies": "Missed. 20 were too large by 0.17 eV on average (53% of the measured mean), as an offset and not a factor, and the other hybrids' were larger still. In GaN about 0.07 eV of that comes from how the measured ones are defined. Changes within a host were good to 28%, and those over 0.1 eV had the right sign in 96% of pairs. Ten phonon energies were 37% too low, largely as they leave out the ions beyond the cell.", "light": "Missed. All 16 energies were too low, by 0.45 eV on average (17%; DD-r²SCAN's missed by 12% and HISS's by 11%) and by up to 1.3 in ZnO, though changes over 0.2 eV within a host all had the right sign. Ten widths in GaN were within 11% on average, but their order was unreliable.", "cross_sections": "Missed badly. 30 of 44 got a value. The 16 that release under three times their relaxation energy were off by a median factor of 10, and by up to 10⁵. The other 14 were off by a median factor of about 6,000, and by up to 10¹⁰ or more, nearly all too low, as were all 7 at attractive centres.", "barriers": "Missed. The cross-sections' own had a value for only 11, which missed by 0.02 eV on average, or as much as their size. Of the 16 classical barriers on the curves, 8 were under 0.1 eV, and the rest were 0.12 to 2.3 eV. So a high barrier or a small cross-section here doesn't show that the real capture is slow."}, "known_error": "A random sample, of 69 levels of 25 defects, was repeated in HSE06 in a cell about twice as large, at one k-point. In gaps over 2 eV the levels moved by 0.3% of the gap on average, the relaxation energies by 1.5% of their mean and the barriers by 5% of theirs. In narrower gaps those were 1.3%, 7% and 27%, the last mostly in a few cases. Cross-sections typically moved under twofold, but at worst by over 10⁵ (in Ge). By the later, fuller set of those repeats, about one in nine distances between the minima, and one in seven Huang–Rhys factors, moved by 10% or more. Searching 26 crossings in all coordinates changed their barriers by about 20% of their mean, and lowered 5 by over 0.1 eV. In a small cell, VASP's HSE06 repeated 172 sums of the two relaxation energies to 0.3% of their mean in the wider gaps, and to 0.5% in the narrower. In one more it ended in another electronic state, and was 55% higher. A barrier that rests on an extended curve is rough. Searching 61 defects again, with three times the random moves, found a lower state at 7 of their 183 stable charges (4%).", "definitions": "Q is the mass-weighted distance along the straight line from the higher charge's minimum (x = 0) to the lower's (x = 1). A charge's relaxation energy is its energy at the other's structure above its own minimum. Its phonon energy is from the cell's curvature along Q about that minimum, and its Huang–Rhys factor counts the phonons in its relaxation. A barrier on the curves is the least classical energy at which the two states meet, with the carrier at its band's edge. Tunnelling or a crossing off the line can make a real activation energy far lower, and a repulsive centre's field adds to it. Marcus's is (released − λ)²/4λ, for the mean relaxation energy λ, where the two are within twofold. A capture is inverted if it releases more than the final charge's relaxation energy. Light's energies are vertical ones, between the level and that band's edge. They're given where they lie in the gap and both charges keep the carrier on the defect, and don't show that it glows. A width is at half height, for a Gaussian. It takes one vibration along the line for all those in the cell, and so is narrower than they would give wherever soft and stiff ones both take part. A cross-section is for direct capture by many phonons alone, into one final structure, and is the coefficient over √(3kT/m), with the density-of-states mass. It leaves out capture through excited or hydrogen-like states, other vibrations, Auger capture and light, so a real one can be far larger. The carrier is taken to be in its band, though many oxides trap holes by themselves. A host's atom between the sites, with an empty site beside it, has sometimes just swung aside by about 1 Å, with its bonds whole. A small v is a vacancy.", "band_gap_eV": {"HSE06": 5.77, "DD-r²SCAN": 6.95, "HISS": 6.62, "r²SCAN": 4.99}, "level_above_valence_band_eV": {"HSE06": 4.47, "DD-r²SCAN": 5.03, "HISS": 5.02, "r²SCAN": 3.84}, "distance_between_the_minima_u½Å": {"HSE06": 1.79, "DD-r²SCAN": 1.82, "HISS": 1.77, "r²SCAN": 1.8}, "longest_move_of_an_atom_Å": {"HSE06": 0.15, "DD-r²SCAN": 0.15, "HISS": 0.15, "r²SCAN": 0.14}, "part_of_each_relaxation_energy_from_ions_beyond_the_cell_eV": 0.21, "states": [{"charge": 0, "net_spin_μB": 0, "structure_in_HSE06": "One Zr lies on a 4-fold site of Si, with 5 N at 1.99 to 2.83 Å.", "relaxation_energy_eV": {"HSE06": 0.89, "DD-r²SCAN": 0.95, "HISS": 0.91, "r²SCAN": 0.93}, "phonon_energy_meV": {"HSE06": 42, "DD-r²SCAN": 44, "HISS": 44, "r²SCAN": 43}, "Huang_Rhys_factor": {"HSE06": 18.0, "DD-r²SCAN": 19.0, "HISS": 18.0, "r²SCAN": 18.0}}, {"charge": -1, "net_spin_μB": 1, "structure_in_HSE06": "One Zr lies 0.32 Å from a 4-fold site of Si, with 5 N at 2.02 to 2.69 Å.", "relaxation_energy_eV": {"HSE06": 0.78, "DD-r²SCAN": 0.83, "HISS": 0.82, "r²SCAN": 0.78}, "phonon_energy_meV": {"HSE06": 40, "DD-r²SCAN": 41, "HISS": 42, "r²SCAN": 40}, "Huang_Rhys_factor": {"HSE06": 16.0, "DD-r²SCAN": 17.0, "HISS": 16.0, "r²SCAN": 16.0}}], "electron_capture": {"reaction": "Zr_Si(0) + e⁻ → Zr_Si(-1)", "centre": "neutral", "energy_released_eV": {"HSE06": 1.3, "DD-r²SCAN": 1.92, "HISS": 1.6, "r²SCAN": 1.14}, "barrier_on_the_curves_eV": {"r²SCAN": 0.06}, "Marcus's_barrier_eV": {"HSE06": 0.06, "DD-r²SCAN": 0.3, "HISS": 0.16, "r²SCAN": 0.02}, "emitted_light_eV": {"HSE06": 0.52, "DD-r²SCAN": 1.09, "HISS": 0.78, "r²SCAN": 0.37}, "its_width_at_0_K_eV": {"DD-r²SCAN": 0.51, "HISS": 0.52}, "absorbed_light_that_frees_the_carrier_eV": {"HSE06": 2.19, "DD-r²SCAN": 2.88, "HISS": 2.51, "r²SCAN": 2.07}, "direct_multiphonon_cross_section_at_300_K_cm²": {"HSE06": 4.2e-15, "DD-r²SCAN": 1.9e-17, "HISS": 5.4e-16, "r²SCAN": 1.1e-14}, "its_range_among_the_hybrids_in_decades": 2.3, "in_HSE06": {"coupling_eV_per_u½Å": 0.069, "coupling_taken_at": "Zr_Si(-1)", "Sommerfeld_factor_at_300_K": 1.0, "coefficient_at_300_K_cm³_per_s": 5.8e-08, "cross_section_cm²": {"150 K": 4.7e-15, "450 K": 4.5e-15}, "its_activation_energy_near_300_K_eV": 0.0}}, "hole_capture": {"reaction": "Zr_Si(-1) + h⁺ → Zr_Si(0)", "centre": "attractive", "energy_released_eV": {"HSE06": 4.47, "DD-r²SCAN": 5.03, "HISS": 5.02, "r²SCAN": 3.84}, "barrier_on_the_curves_eV": {"HSE06": "over 2.5", "DD-r²SCAN": "over 2.5", "HISS": "over 2.5"}, "Marcus's_barrier_eV": {"HSE06": "over 2.5", "DD-r²SCAN": "over 2.5", "HISS": "over 2.5", "r²SCAN": "over 2.5"}, "emitted_light_eV": {"HSE06": 3.58, "DD-r²SCAN": 4.08, "HISS": 4.11, "r²SCAN": 2.91}, "its_width_at_0_K_eV": {"HSE06": 0.56, "DD-r²SCAN": 0.58, "HISS": 0.57, "r²SCAN": 0.58}, "absorbed_light_that_frees_the_carrier_eV": {"HSE06": 5.25, "DD-r²SCAN": 5.86, "HISS": 5.84, "r²SCAN": 4.62}, "doubts_on_the_cross_section": "In HSE06 the capture releases over three times its relaxation energy, where one vibration gives far too little, and other routes usually take over. An attractive centre often captures much faster through its hydrogen-like states.", "direct_multiphonon_cross_section_at_300_K_cm²": {"HSE06": "under 1e-24", "DD-r²SCAN": "under 1e-24", "HISS": "under 1e-24", "r²SCAN": "under 1e-24"}, "in_HSE06": {"coupling_eV_per_u½Å": 0.0007, "coupling_taken_at": "Zr_Si(0)", "Sommerfeld_factor_at_300_K": 21.0}}, "agreement_between_methods": {"the_level_lies": {"in the gap's upper half": "HSE06, DD-r²SCAN, HISS and r²SCAN"}, "the_lower_barrier_on_the_curves_is": {"the electron's": "HSE06, DD-r²SCAN, HISS and r²SCAN"}, "the_electron's_capture_is": {"inverted": "HSE06, DD-r²SCAN, HISS and r²SCAN"}, "the_hole's_capture_is": {"inverted": "HSE06, DD-r²SCAN, HISS and r²SCAN"}, "range_of_λ_among_the_hybrids_as_percent_of_its_mean": 7}, "atoms_in_HSE06": {"orbital_that_takes_the_carrier": "By Löwdin's projections at x = 0.5 and one k-point, which can make like atoms differ, it has 64% on Zr1 (mostly d), and 2% on the half of the atoms that is furthest from the defect.", "bonds_and_near_distances_that_change_most_Å_from_0_to_-1": ["N5–Zr1 2.831 → 2.695", "N4–Zr1 2.014 → 2.120", "N3–Zr1 1.993 → 2.042", "N6–Si2 1.726 → 1.765", "Si3–N7 1.726 → 1.765", "Si1–N2 1.685 → 1.651"], "columns": "atom | place at x = 0, in Å from the defect's middle | move to x = 1, in Å | moments at x = 0 and 1, in μB | Bader charges likewise", "nearest_atoms": ["Zr1 | 0.00 0.00 0.00 | 0.15 -0.03 0.00 | 0.00 0.49 | 2.42 2.09", "N1 | 0.80 0.59 1.73 | -0.02 0.01 0.08 | 0.00 0.03 | -2.21 -2.28", "N2 | 0.80 0.59 -1.73 | -0.02 0.01 -0.08 | 0.00 0.03 | -2.21 -2.28", "N3 | -0.42 -1.95 0.00 | 0.01 -0.04 0.00 | 0.00 0.02 | -2.20 -2.26", "N4 | -1.85 0.80 0.00 | 0.05 0.01 0.00 | 0.00 0.02 | -2.21 -2.27", "N5 | 2.32 -1.62 0.00 | -0.01 -0.01 0.00 | 0.00 0.01 | -2.38 -2.39", "Si1 | -0.14 0.05 -3.02 | -0.03 0.00 -0.03 | 0.00 0.01 | 3.19 3.20", "Si2 | 2.15 1.60 1.53 | -0.04 -0.03 -0.05 | 0.00 0.08 | 3.19 3.17", "Si3 | 2.15 1.60 -1.53 | -0.04 -0.03 0.05 | 0.00 0.08 | 3.19 3.17", "N6 | 2.12 2.56 2.96 | 0.01 0.00 -0.02 | 0.00 0.00 | -2.39 -2.39", "N7 | 2.12 2.55 -2.97 | 0.01 0.00 0.02 | 0.00 0.00 | -2.39 -2.39"]}, "curves_in_HSE06": {"columns": "x | Q in u½Å | the cell's energy in eV above its own minimum, of Zr_Si(0) | of Zr_Si(-1). Brackets mark a point that the curve leaves out, as one charge's electrons are changing their state there or before it, and a dash one that wasn't obtained.", "points": ["-1.91 | -3.43 | 2.605 | –", "-1.41 | -2.53 | 1.404 | (2.828)", "-0.93 | -1.66 | 0.603 | 1.905", "-0.45 | -0.81 | 0.142 | 1.146", "0.00 | 0.00 | 0.000 | 0.571", "0.25 | 0.45 | 0.043 | 0.328", "0.50 | 0.90 | 0.172 | 0.149", "0.75 | 1.34 | 0.385 | 0.038", "1.00 | 1.79 | 0.682 | 0.000", "1.48 | 2.66 | 1.490 | 0.148", "1.97 | 3.52 | 2.605 | 0.609", "2.45 | 4.39 | 4.023 | 1.408", "2.95 | 5.30 | 5.800 | 2.606"]}, "host_crystal": {"primitive_cell_Å": ["0.0000 0.0000 -2.9061", "3.8027 -6.5865 0.0000", "-7.6055 0.0000 0.0000"], "supercell_matrix": [[0, 2, 1], [0, 1, -1], [-4, -1, 0]], "nearest_image_Å": 13.2, "means_over_directions_in_r²SCAN": {"optical_permittivity": 4.02, "static_permittivity": 7.75, "mean_longitudinal_optical_phonon_meV": 130}, "masses_of_one_band_and_valley_in_HSE06": {"electron": {"density_of_states": 0.71, "harmonic_mean": 0.47}, "hole": {"density_of_states": 1.0, "harmonic_mean": 0.96}}}, "run_times": ["HSE06 relaxation and search for lower electronic states in our DFT code, 3 runs (168 atoms): 17 to 27 s each on one H200.", "HSE06 in our DFT code: both charges' relaxations, the points of both curves, and the searches for lower electronic states (168 atoms): 130 s on one H200.", "HSE06 relaxation of the perfect supercell, and band edges in the primitive cell, in our DFT code (168 atoms): 27 s on one H200.", "HSE06 electron–phonon couplings with the band edges in our DFT code (168 atoms): 103 s on one H200.", "DD-r²SCAN in our DFT code: both charges' relaxations, the points of both curves, and the searches for lower electronic states (168 atoms): 155 s on one H200.", "DD-r²SCAN relaxation of the perfect supercell, and band edges in the primitive cell, in our DFT code (168 atoms): 17 s on one H200.", "HISS in our DFT code: both charges' relaxations, the points of both curves, and the searches for lower electronic states (168 atoms): 185 s on one H200.", "HISS relaxation of the perfect supercell, and band edges in the primitive cell, in our DFT code (168 atoms): 37 s on one H200.", "r²SCAN in our DFT code: both charges' relaxations, the points of both curves, and the searches for lower electronic states (168 atoms): 414 s on 32 vCPUs (AMD EPYC).", "r²SCAN relaxation of the perfect supercell, and band edges in the primitive cell, in our DFT code (168 atoms): 12 s on 32 vCPUs (AMD EPYC)."]}